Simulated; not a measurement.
{"formula": "Cu2NiO2", "space_group": "C2/c", "property": "phonon spectrum", "method": {"name": "harmonic phonons by finite displacements in r²SCAN+U", "program": "The DFT code for the forces and phonopy 4.13 for the interpolation, with our own scripts for the force constants and sums", "known_error": "In our tests of r²SCAN on magnetic insulators, mostly with a U, the highest optical frequency at Γ, without any longitudinal shift, was typically 1% from the measured one and at worst 35% (17 crystals), and the entropy, which lacks the spins' part, up to 22% too low (4)."}, "notes": ["The force constants are from frozen waves at 6 distinct wavevectors, on a superlattice that is at least 10 Å across.", "The LO–TO splitting is from Born charges and ε∞ found by perturbation theory with PBEsol+U, on the crystal as relaxed in PBEsol+U, with a U of 6.2 eV on Ni, so the longitudinal modes and the highest frequency are less sure than the rest.", "The optical frequencies at Γ are without the shift of the longitudinal modes.", "The sums over the modes are given whether or not the crystal survives to each temperature, and leave out anharmonicity, thermal expansion and the spins' part.", "An instability between the calculated wavevectors could be missed, as could a weak one to a uniform strain.", "The Debye temperature is that of a Debye spectrum with the same mean frequency, and can lie far from the usual one, which rests on the sound waves.", "The dispersion's lines are in the reciprocal axes of the conventional cell, and run from Γ up to the wave that doubles the primitive cell. A point with * is interpolated, which is least sure for the lowest branches, and can make a real mode imaginary. At ζ = 0 the longitudinal modes have their shift for that direction.", "Wavevectors q are in the reciprocal axes of the conventional cell. After ≡ comes the shortest equivalent one.", "The remaining notes are on the crystal's structure and ground state.", "r²SCAN binds monovalent Cu in oxides too weakly against divalent Cu and the metal, by about 0.1 eV for each Cu atom in our test against measurement. So it makes Cu₂O unstable against CuO and Cu, though the real one is stable.", "In our tests on oxides of divalent Mn or Ni, the gap in r²SCAN with a U was mostly too narrow, by up to 1.8 eV.", "r²SCAN+U can choose the wrong magnetic order, or give one to a crystal that really has none."], "caution": "Some of these results are doubtful; see the notes after them.", "structure": {"cell": {"a": 7.526, "b": 8.29, "c": 5.3, "beta": 130.69}, "sites": [["Cu", "4a", 0, 0, 0], ["Cu", "4c", 0.25, 0.25, 0], ["Ni", "4e", 0, 0.4294, 0.25], ["O", "8f", 0.1989, 0.4183, 0.7332]], "relaxed_in": "r²SCAN+U (U = 2.4 eV on Ni)", "starting_structure": "a calculated one from the Alexandria database"}, "values": {"has_imaginary_modes": null, "highest_frequency_cm-1": 679, "optical_frequencies_at_gamma_cm-1": [73, 94, 102, 111, 127, 134, 140, 146, 147, 155, 161, 168, 245, 283, 309, 359, 392, 429, 449, 495, 520, 593, 594, 613, 621, 628, 635], "highest_longitudinal_frequency_at_gamma_cm-1": 674, "frequencies_at_zone_boundary_cm-1": {"q = (1, 0, 0) ≡ (0, 1, 0)": [14, 53, 86, 90, 97, 102, 104, 108, 126, 137, 141, 161, 164, 168, 174, 206, 278, 302, 385, 406, 416, 435, 527, 549, 558, 587, 591, 603, 656, 659], "q = (1/2, 1/2, 1/2)": [19, 64, 77, 90, 92, 95, 104, 116, 127, 131, 139, 143, 153, 173, 198, 229, 264, 301, 376, 399, 422, 453, 505, 538, 582, 595, 605, 617, 635, 655], "q = (1/2, 1/2, 0)": [46, 56, 69, 89, 97, 100, 106, 112, 117, 132, 142, 152, 172, 174, 180, 228, 248, 319, 391, 400, 426, 427, 510, 538, 559, 591, 595, 621, 644, 678], "q = (1, 0, 1/2)": [59, 59, 92, 92, 99, 99, 109, 109, 123, 123, 141, 141, 166, 166, 193, 193, 288, 288, 399, 399, 431, 431, 530, 530, 568, 568, 622, 622, 642, 642], "q = (0, 0, 1/2)": [62, 62, 73, 73, 104, 104, 115, 115, 131, 131, 134, 134, 170, 170, 202, 202, 296, 296, 403, 403, 420, 420, 507, 507, 578, 578, 597, 597, 674, 674]}, "dispersion_cm-1": {"(ζ, 0, 0)": {"ζ = 0": [0, 0, 0, 73, 94, 102, 111, 127, 134, 142, 146, 147, 155, 161, 168, 245, 283, 316, 359, 392, 431, 449, 495, 520, 593, 605, 613, 621, 635, 655], "ζ = 1/2*": [46, 54, 83, 84, 93, 101, 109, 110, 115, 125, 134, 159, 160, 179, 205, 205, 256, 317, 389, 408, 414, 433, 517, 526, 564, 589, 603, 604, 663, 668], "ζ = 1": [14, 53, 86, 90, 97, 102, 104, 108, 126, 137, 141, 161, 164, 168, 174, 206, 278, 302, 385, 406, 416, 435, 527, 549, 558, 587, 591, 603, 656, 659]}, "(0, ζ, 0)": {"ζ = 0": [0, 0, 0, 73, 95, 102, 111, 127, 134, 140, 146, 147, 156, 162, 168, 247, 283, 309, 359, 392, 429, 461, 495, 520, 594, 598, 613, 621, 628, 649], "ζ = 1/2*": [18, 40, 70, 81, 98, 99, 101, 123, 125, 137, 141, 152, 160, 161, 174, 230, 282, 305, 370, 398, 423, 449, 508, 537, 574, 592, 606, 607, 649, 652], "ζ = 1": [14, 53, 86, 90, 97, 102, 104, 108, 126, 137, 141, 161, 164, 168, 174, 206, 278, 302, 385, 406, 416, 435, 527, 549, 558, 587, 591, 603, 656, 659]}, "(0, 0, ζ)": {"ζ = 0": [0, 0, 0, 73, 94, 102, 111, 127, 134, 140, 147, 147, 155, 161, 168, 245, 283, 313, 359, 392, 436, 449, 495, 520, 593, 595, 613, 621, 635, 674], "ζ = 1/4*": [43, 55, 63, 91, 96, 99, 110, 123, 124, 129, 137, 151, 155, 180, 190, 201, 276, 320, 381, 394, 424, 446, 493, 520, 580, 592, 603, 604, 660, 675], "ζ = 1/2": [62, 62, 73, 73, 104, 104, 115, 115, 131, 131, 134, 134, 170, 170, 202, 202, 296, 296, 403, 403, 420, 420, 507, 507, 578, 578, 597, 597, 674, 674]}}, "density_of_states": {"bin_width_cm-1": 40, "percent_of_modes": [2, 8, 18, 14, 8, 4, 2, 4, 0, 4, 7, 2, 3, 4, 8, 6, 6]}, "mean_frequency_cm-1": 297, "mean_frequency_by_element_cm-1": {"Cu": 162, "Ni": 206, "O": 477}, "debye_temperature_of_the_mean_frequency_K": 570, "widest_gap_cm-1": 33, "branch_groups": [{"branches": 18, "range_cm-1": [0, 326], "kinetic_energy_percent": {"Cu": 61, "Ni": 29}}, {"branches": 4, "range_cm-1": [359, 461], "kinetic_energy_percent": {"O": 84, "Ni": 14}}, {"branches": 8, "range_cm-1": [493, 679], "kinetic_energy_percent": {"O": 87, "Cu": 11}}], "zero_point_energy_meV_per_atom": 55.2, "vibrational_free_energy_meV_per_atom": {"50 K": 55, "100 K": 52, "200 K": 37, "298 K": 14, "600 K": -94, "1000 K": -294}, "vibrational_entropy_J_per_K_mol_atoms": {"50 K": 3.1, "100 K": 8.9, "200 K": 18.6, "298 K": 26.1, "600 K": 41.6, "1000 K": 53.8}, "isochoric_heat_capacity_J_per_K_mol_atoms": {"50 K": 5.8, "100 K": 11.1, "200 K": 17.0, "298 K": 20.2, "600 K": 23.5, "1000 K": 24.4}, "isochoric_specific_heat_at_298_K_J_per_g_K": 0.464, "mean_on_site_force_constant_N_per_m": {"Cu": 170, "Ni": 199, "O": 239}, "rms_displacement_along_one_axis_at_298_K_Å": null, "rms_displacement_along_one_axis_at_0_K_Å": null, "rms_displacement_by_axis_at_298_K_Å": null}, "ground_state": {"method": "r²SCAN+U", "program": "dft", "energy_above_hull_meV_per_atom": 168, "magnetic_order": "antiferromagnetic"}, "notes_on_the_results": {"notes": ["The zone's boundary is listed only where a wave doubles the cell. The softest mode there has 44% of its kinetic energy on Ni, 38% on Cu and 18% on O, and moves the atoms mostly along a. Ni moves furthest.", "A mode at Γ or on the zone's boundary is too soft, beside the calculation's noise, to be sure of its frequency or that it's real, so the displacements are unsettled and may be far off, and the sums at 50 to 200 K are less sure than the rest.", "The forces are those of its calculated antiferromagnetic order at 0 K.", "The remaining notes are on the crystal's structure and ground state.", "Another structure of this formula, one built by analogy with a form of Ag₂NiO₂, in space group R-3m, lies 8 meV per atom below the crystal."]}, "run_times": {"this_property": ["r²SCAN+U single point, 83 runs (spin-polarised): from 64 s (20 atoms, 240 k-points) to 6.5 min (40 atoms, 120 k-points) on 16 vCPUs (AMD EPYC), summing to 5.1 h.", "PBEsol+U single point, 3 runs (20 atoms, spin-polarised): from 22 s (36 k-points) to 55 s (192 k-points) on 4 vCPUs, summing to 2.1 min.", "PBEsol+U relaxation (20 atoms, 72 k-points, spin-polarised, 6 steps): 65 s on 4 vCPUs (Intel Xeon Gold 6455B).", "PBEsol+U single point with band energies (20 atoms, 150 k-points, bands at 174 k-points, spin-polarised): 46 s on 16 vCPUs (Intel Xeon).", "PBEsol+U single point with band energies, 2 runs (20 atoms, 150 k-points, spin-polarised): 99 s (bands at 9 k-points) and 1.7 min (bands at 19 k-points) on 4 vCPUs (Intel Xeon).", "PBEsol+U DFPT permittivity and Born charges with their ground state (20 atoms, 150 k-points, 600-point k-mesh for the field's response in a reduced basis, spin-polarised): 14 min on 32 vCPUs (AMD EPYC).", "phonopy, phonon spectrum and thermal properties from given force constants (10 atoms): 4 s on 4 vCPUs (AMD EPYC).", "phonopy, phonon density of states from given force constants (10 atoms): 2 s on 4 vCPUs (AMD EPYC).", "phonopy, phonon dispersion from given force constants (10 atoms): 2 s on 4 vCPUs (AMD EPYC).", "Together these used 90 vCPU-hours."]}}